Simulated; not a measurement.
{"formula": "Ca2Si", "space_group": "Fm-3m", "property": "Bader charges", "method": {"name": "r²SCAN, with Bader's analysis of the density", "program": "our DFT code", "known_error": "In our tests on over 100 crystals, our DFT code's and VASP's mean charges of an element differed by 0.01 e in the median, and by about 0.3 e at most, in perchlorates, where our DFT code's match a calculation with all the electrons."}, "notes": ["A Bader charge is not an oxidation state: in a salt it's usually smaller, and in an alloy it also counts how the atoms share the space.", "Our own script averages the atoms' charges, and gives any maximum of the density on a bond between two like atoms of a non-metal or metalloid to those atoms."], "structure": {"cell": {"a": 7.16}, "sites": [["Ca", "8c", 0.25, 0.25, 0.25], ["Si", "4a", 0, 0, 0]], "relaxed_in": "r²SCAN", "starting_structure": "a calculated one from the Materials Project"}, "values": {"mean_charges_e": {"Ca": 1.34, "Si": -2.68}, "mean_basin_volumes_Å3": {"Ca": 17.1, "Si": 57.6}}, "ground_state": {"method": "r²SCAN", "program": "our DFT code", "energy_above_hull_meV_per_atom": 0, "magnetic_order": "none"}, "notes_on_the_results": {"notes": ["The remaining notes are on the crystal's structure and ground state.", "At its size, the gap in r²SCAN is typically 20 to 40% too narrow, by our tests, and can be under half the real one."]}, "run_times": {"this_property": ["Our DFT code, r²SCAN single point with Bader charges (3 atoms, 432 k-points): 4 s on 4 vCPUs (AMD EPYC)."]}}